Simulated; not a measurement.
{"property": "how strain changes a hop's barrier", "host": "wurtzite GaN", "formula": "GaN", "defect": "an interstitial Ti", "symbol": "Ti_i", "method": "Plane-wave PAW DFT, in a supercell of 156 sites with one k-point away from Γ, Gaussian smearing of 0.01 eV and no symmetry, at 0 K and without vibrations, dispersion or spin–orbit coupling. The starts are the lowest form and the highest saddle of the lowest path for long-range travel that a search with elastic bands had found in r²SCAN, without strain and with an older build. r²SCAN relaxed the atoms to 0.005 eV/Å without strain, and to 0.01 at each strain of the series. The saddle, to twice those forces, came from a minimum-mode search that tested its curvature and order once but not its ends, and was mostly followed by relaxations across that mode and our own Newton steps along it. HSE06 and PBEsol each moved the atoms again, without strain. Each method has its own lattice and elastic constants, and its cutoff's middle is 570 eV in r²SCAN, 510 eV in HSE06 and 510 eV in PBEsol. Each relaxed cell was searched for lower electronic states, with an open shell's net spin held. A strained one starts from the unstrained structure and magnetic order, so another form may come lower under strain. Dipoles come from the stress less the perfect supercell's, averaged over the defect's own symmetry. Charged formation energies have Kumagai and Oba's correction, with r²SCAN's static permittivity and its slope in the strain. Their dipoles take the band edge's own slope, in place of the program's estimated offset. A barrier is a plain difference of energies.", "known_error": "This kind missed its check against measurements. The main methods missed five measured migration volumes, all small, by 93% of their mean size on average. Only one was in a host with a gap, germanium, where r²SCAN has the right sign but over twice the size. No saddle's anisotropy was checked. A migration volume can depend on the supercell's size, mostly in oxides and Ge. In r²SCAN a larger supercell changed 13 of 77 migration volumes by over 10% and 0.5 Å³, with a median of 19% among those. Ten of them were among the 32 in oxides, and two among the five in Ge.", "definitions": "Strain and stress are positive in tension. The conventional cell's a lies along x and its b in the plane of x and y, and tensors are listed as xx, yy, zz, yz, xz and xy. The elastic dipole is minus the formation energy's slope in the strain, with the atoms' chemical potentials fixed. The relaxation volume is that energy's slope in the pressure, where 1 Å³ is 6.24 meV/GPa. It's the crystal's change of volume at a fixed number of sites. An atom's listed neighbours are only its nearest, and may leave out bonds that are over about a tenth longer. A charged defect's values depend on where its electrons go, and have the Fermi level tied to the valence band's top unless they name the conduction band. Where a strain splits either edge, dipoles and slopes take its mean. The barrier is the saddle's energy over the lowest form's, which needn't lie beside it, and leaves out the defect's formation. The migration dipole is the saddle's less the mean over the lowest form's orientations, and a positive migration volume means that pressure raises the barrier. Under biaxial strain the crystal is a film on the named plane with a free face, and under uniaxial stress a bar along the named direction with free sides, both by linear elasticity. Slopes are for the printed orientation under each equivalent plane or direction. The series takes at each sign the one that lowers the energy most, as if the defect could turn, and does so for the form and the saddle separately, so it gives the easiest copy of this hop, which needn't be enough for long-range travel. The barrier's slopes hold only while a strain splits the lowest form's orientations by less than kT.", "notes": ["This charge needn't be the stable one at a given Fermi level.", "Without strain, one such path runs only within one plane, or any equivalent one, and the search found none as low that spreads further.", "All the methods share a supercell and k-point that needn't have the host's symmetry. Where an unpaired electron has nearly equal orbitals to choose from, that can pick one or turn the dipole."], "host_crystal": {"space_group": "P6_3mc", "a_b_c_Å": {"r²SCAN": [3.184, 3.184, 5.184], "HSE06": [3.185, 3.185, 5.178], "PBEsol": [3.183, 3.183, 5.185]}, "volume_per_atom_Å3": {"r²SCAN": 11.38, "HSE06": 11.37, "PBEsol": 11.37}, "bulk_modulus_GPa": {"r²SCAN": 196, "HSE06": 199, "PBEsol": 189}, "elastic_constants_in_r²SCAN_GPa": {"C11": 362, "C12": 133, "C13": 94, "C33": 400, "C44": 98, "C66": 115}, "band_gap_eV": {"r²SCAN": 2.37, "HSE06": 3.22, "PBEsol": 1.89}, "gap_under_pressure_meV_per_GPa": {"r²SCAN": 35.7, "HSE06": 38.6, "PBEsol": 34.9}}, "lowest_form": {"charge": 3, "net_spin_μB": 1, "structure_in_r²SCAN": {"point_group_within_0.04_Å": "m", "in_words": "One Ti lies between the sites, with 1 N at 1.83 Å, 4 N at 2.17 to 2.28 Å and 5 Ga at 2.44 to 2.58 Å. One Ga has 3 N at 1.83 to 1.96 Å, 1 Ti at 2.44 Å and 1 Ga at 2.63 Å, and lies 0.87 Å from a site of Ga, which in the perfect crystal has 4 neighbours at a mean 1.95 Å. The largest moments, in μB, are 0.76 on Ti.", "nearest_atoms_Å": ["Ga 0.00 0.82 -0.90", "Ti 0.00 -0.82 0.90", "N 0.00 2.65 -0.80", "N 0.00 0.61 2.04", "N 1.57 -0.32 -0.67", "N -1.57 -0.32 -0.67", "N -1.54 -2.04 1.83", "N 1.54 -2.04 1.84", "Ga -1.75 -2.26 -0.18", "Ga 1.75 -2.26 -0.18", "Ga -1.75 -0.23 2.70", "Ga 1.75 -0.23 2.71", "Ga 0.00 2.67 -2.78"]}, "Bader_charges_and_volumes_in_r²SCAN": "Ti +1.66 e and 8.2 Å³; Ga +1.56 e and 9.3 Å³; the perfect host's Ga +1.67 e and 9.2 Å³; the perfect host's N -1.67 e and 13.6 Å³", "elastic_dipole_eV": {"r²SCAN": [24.9, 24.4, 14.2, 1.4, 0.0, 0.0], "HSE06": [23.5, 23.3, 13.4, 1.2, 0.0, 0.0], "PBEsol": [24.1, 23.5, 12.5, 1.3, 0.0, 0.0]}, "relaxation_volume_Å3": {"r²SCAN": 17.3, "HSE06": 16.2, "PBEsol": 17.0}, "relaxation_volume_with_the_Fermi_level_at_the_conduction_band_Å3": {"r²SCAN": 34.4, "HSE06": 34.7, "PBEsol": 33.8}}, "saddle": {"charge": 3, "net_spin_μB": 1, "structure_in_r²SCAN": {"point_group_within_0.04_Å": "1", "in_words": "One Ti lies between the sites, with 3 N at 1.83 to 2.04 Å and 3 Ga at 2.37 to 2.53 Å. One Ga lies between the sites, with 2 N at 1.81 to 1.89 Å, 1 N at 2.10 Å, 1 Ti at 2.37 Å and 1 Ga at 2.61 Å. A site of Ga, which in the perfect crystal has 4 neighbours at a mean 1.95 Å, is empty, with 2 N at 1.90 to 2.01 Å and 2 N at 2.21 to 2.30 Å from its middle. The host's other largest moves are Ga by 0.45 Å, N by 0.35 Å and Ga by 0.32 Å. The largest moments, in μB, are 0.71 on Ti.", "nearest_atoms_Å": ["Ga 0.79 0.15 0.80", "Ti -0.75 0.05 -1.00", "N 0.02 -0.17 2.41", "N -1.89 -1.31 -0.58", "N 1.54 -1.06 -0.45", "N 0.05 1.72 -0.39", "N -0.11 -0.19 -2.93", "Ga -1.91 -1.34 -2.67", "Ga 0.03 1.84 -2.63", "Ga 3.30 -0.18 0.17"]}, "Bader_charges_and_volumes_in_r²SCAN": "Ti +1.66 e and 9.1 Å³; Ga +1.44 e and 9.8 Å³", "elastic_dipole_eV": {"r²SCAN": [27.3, 29.9, 21.4, 0.4, 2.9, 7.3], "HSE06": [25.8, 28.8, 20.1, 0.2, 2.9, 8.0], "PBEsol": [26.4, 28.8, 21.1, 0.2, 2.8, 6.4]}, "relaxation_volume_Å3": {"r²SCAN": 21.4, "HSE06": 20.0, "PBEsol": 21.6}, "relaxation_volume_with_the_Fermi_level_at_the_conduction_band_Å3": {"r²SCAN": 38.5, "HSE06": 38.6, "PBEsol": 38.4}}, "hop": {"largest_moves_between_its_ends": "Ti by (1.9, -1.1, 0.8) Å, Ga by (1.3, 0.8, 1.1) Å and Ga by (0.1, -0.1, 0.9) Å", "barrier_eV": {"r²SCAN": 1.9, "HSE06": 2.01, "PBEsol": 1.82}, "migration_dipole_eV": {"r²SCAN": [2.6, 5.2, 7.1, 0.4, 2.9, 7.3], "HSE06": [2.3, 5.4, 6.7, 0.2, 2.9, 8.0], "PBEsol": [2.6, 5.0, 8.6, 0.2, 2.8, 6.4]}, "migration_volume_Å3": {"r²SCAN": 4.1, "HSE06": 3.8, "PBEsol": 4.6}, "slopes_of_the_barrier": {"meV_per_%_of_biaxial_strain": {"(0 0 1)": {"r²SCAN": -45, "HSE06": -44, "PBEsol": -34}}, "meV_per_%_of_strain_under_uniaxial_stress": {"[1 0 0]": {"r²SCAN": 2, "HSE06": 5, "PBEsol": 5}, "[1 1 0]": {"r²SCAN": -107, "HSE06": -116, "PBEsol": -93}, "[0 1 0]": {"r²SCAN": 60, "HSE06": 66, "PBEsol": 54}}}, "classical_rates_with_an_assumed_prefactor_of_1e13_per_s": {"at_400_°C": {"log10_of_hops_per_s": {"r²SCAN": -1.3, "HSE06": -2.1, "PBEsol": -0.6}, "factor_at_1_GPa_of_pressure": {"r²SCAN": 0.64, "HSE06": 0.66, "PBEsol": 0.61}, "range_of_the_methods_in_decades": 1.4}, "at_1000_°C": {"log10_of_hops_per_s": {"r²SCAN": 5.5, "HSE06": 5.0, "PBEsol": 5.8}, "factor_at_1_GPa_of_pressure": {"r²SCAN": 0.79, "HSE06": 0.8, "PBEsol": 0.77}, "range_of_the_methods_in_decades": 0.8}}}, "agreement_of_the_methods": "Each of the defect's volumes and slopes has 3 methods. Of the 8 that aren't close to zero, they agree on every sign, and their range is a median 12% of the largest size.", "series_in_r²SCAN": {"hydrostatic_pressure": {"volume_change_%": [-1.5, 0.0, 1.5], "pressure_GPa": [3.05, 0.0, -2.84], "lowest_form": {"mean_distance_from_Ti_to_its_1_nearest_N_Å": [1.832, 1.833, 1.835]}, "saddle": {"mean_distance_from_Ti_to_its_3_nearest_N_Å": [1.94, 1.94, 1.941]}, "barrier_eV": [1.977, 1.904, 1.827]}, "biaxial_strain_on_(0 0 1)": {"strain_%": [-2.0, -1.0, 0.0, 1.0, 2.0], "stress_GPa": [-9.67, -4.67, 0.0, 4.32, 8.31], "volume_change_per_unit_strain": 1.53, "lowest_form": {"mean_distance_from_Ti_to_its_1_nearest_N_Å": [1.823, 1.828, 1.833, 1.838, 1.843]}, "saddle": {"mean_distance_from_Ti_to_its_3_nearest_N_Å": [1.935, 1.937, 1.94, 1.943, 1.944]}, "barrier_eV": [1.975, 1.945, 1.904, 1.855, 1.796]}, "uniaxial_stress_along_[1 0 0]_unless_another_is_named": {"strain_%": [-1.0, 0.0, 1.0], "stress_GPa": [-3.1, 0.0, 2.98], "volume_change_per_unit_strain": 0.52, "lowest_form": {"direction": ["[1 1 0]", null, "[1 0 0]"], "mean_distance_from_Ti_to_its_1_nearest_N_Å": [1.831, 1.833, 1.835]}, "saddle": {"direction": ["[0 1 0]", null, "[1 1 0]"], "mean_distance_from_Ti_to_its_3_nearest_N_Å": [1.944, 1.94, 1.949]}, "barrier_eV": [1.843, 1.904, 1.801]}}, "run_times": ["r²SCAN relaxation and search for lower states of the perfect supercell, in the DFT code (156 atoms): 181 s on 8 vCPUs (AMD EPYC).", "r²SCAN relaxation and search for lower states, in the DFT code (157 atoms): 402 s on 8 vCPUs (Intel Xeon).", "r²SCAN relaxations and searches for lower states under strain of the perfect supercell, in the DFT code, 5 runs (156 atoms): 207 to 513 s each on 8 vCPUs (AMD EPYC).", "r²SCAN relaxations and searches for lower states under strain, in the DFT code (157 atoms): 2,873 s on 8 vCPUs (AMD EPYC).", "r²SCAN saddle search and search for lower states, in the DFT code (157 atoms): 3,910 s on 8 vCPUs (Intel Xeon).", "r²SCAN saddle searches and searches for lower states under strain, in the DFT code (157 atoms): 2,441 s on 8 vCPUs (Intel Xeon).", "HSE06 relaxation and search for lower states of the perfect supercell, in the DFT code (156 atoms): 30 s on one H200.", "HSE06 relaxation and search for lower states, in the DFT code (157 atoms): 32 s on one H200.", "HSE06 saddle search and search for lower states, in the DFT code (157 atoms): 41 s on one H200.", "PBEsol relaxation and search for lower states of the perfect supercell, in the DFT code (156 atoms): 77 s on 8 vCPUs (AMD EPYC).", "PBEsol relaxation and search for lower states, in the DFT code (157 atoms): 163 s on 8 vCPUs (AMD EPYC).", "PBEsol saddle search and search for lower states, in the DFT code (157 atoms): 201 s on 8 vCPUs (AMD EPYC)."]}